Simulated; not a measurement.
{"formula": "CrCuAl2", "space_group": "P4/mmm", "property": "Bader charges", "method": {"name": "r²SCAN, with Bader's analysis of the density", "program": "our DFT code", "known_error": "In our tests on over 100 crystals, our DFT code's and VASP's mean charges of an element differed by 0.01 e in the median, and by about 0.3 e at most, in perchlorates, where our DFT code's match a calculation with all the electrons."}, "notes": ["A Bader charge is not an oxidation state: in a salt it's usually smaller, and in an alloy it also counts how the atoms share the space.", "Our own script averages the atoms' charges, and gives any maximum of the density on a bond between two like atoms of a non-metal or metalloid to those atoms.", "Electrons between the atoms, as in an electride, count as an atom's unless the density has a maximum there.", "The remaining notes are on the crystal's structure and ground state.", "r²SCAN puts the magnetic metals Cr, Fe and Co too low in energy beside many of their compounds, so one that has been made can seem unstable, most of all where that element is among its competing phases.", "r²SCAN can give a metal moments that are too large, or that the real one lacks, and can choose the wrong order."], "caution": "The crystal's structure or ground state is in some doubt; see the notes after the results.", "structure": {"cell": {"a": 4.058, "c": 3.295}, "sites": [["Cr", "1a", 0, 0, 0], ["Cu", "1c", 0.5, 0.5, 0], ["Al", "2e", 0, 0.5, 0.5]], "relaxed_in": "r²SCAN", "starting_structure": "a calculated one from the Alexandria database"}, "values": {"mean_charges_e": {"Cr": -0.3, "Cu": -1.24, "Al": 0.77}, "mean_basin_volumes_Å3": {"Cr": 15.1, "Cu": 17.3, "Al": 11.0}}, "ground_state": {"method": "r²SCAN", "program": "our DFT code", "energy_above_hull_meV_per_atom": 55, "magnetic_order": "antiferromagnetic"}, "notes_on_the_results": {"notes": ["The remaining notes are on the crystal's structure and ground state.", "The crystal's relaxation moved far from the starting structure.", "The crystal's relaxation began in space group Cmmm with 4 atoms in the primitive cell, and ended within 0.03 Å of the higher symmetry of space group P4/mmm."]}, "run_times": {"this_property": ["Our DFT code, r²SCAN single point with Bader charges (8 atoms, 810 k-points, spin-polarised): 69 s on 4 vCPUs (Intel Xeon)."]}}